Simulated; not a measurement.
{"formula": "LaNi2Sn2", "space_group": "I4/mmm", "property": "electric field gradients and quadrupole couplings", "method": {"name": "r²SCAN", "program": "our DFT code", "known_error": "In our tests on 74 crystals, 83 quadrupole couplings of various elements lay typically 10% from the measured ones, and within 25% four times in five, though small ones can be far off."}, "notes": ["The gradients are for atoms at rest. Vzz is the tensor's principal value of largest size. A coupling is the size of eQVzz/h, for the isotope's tabulated quadrupole moment Q (Stone, IAEA, INDC(NDS)-0833, 2021).", "Spin–orbit coupling is left out, which can move the gradients at and beside Sn. In our tests it moved some heavy elements' by next to nothing, and Bi's in Bi₂Se₃ by over half.", "The gradient at Ni is less sure than the known error says. In our repeats of gradients over 0.3 × 10²¹ V/m² that passed our other checks, our DFT code's and VASP's sizes differed by over a quarter at 17 of 48 sites of Ni and 12 of 44 of Ir, against 4% of all others.", "The remaining notes are on the crystal's structure and ground state.", "A real form can lie above another if it is made at high pressure or temperature. DFT can also misrank two forms, as r²SCAN puts rutile above anatase, and hcp Co above bcc."], "caution": "Some of these results are doubtful; see the notes after them.", "structure": {"cell": {"a": 4.467, "c": 10.431}, "sites": [["La", "2a", 0, 0, 0], ["Ni", "4d", 0, 0.5, 0.25], ["Sn", "4e", 0, 0, 0.3603]], "relaxed_in": "r²SCAN", "starting_structure": "a calculated one from the Materials Project"}, "values": {"sites": {"La": {"Vzz_1e21_V_per_m2": -2.4, "asymmetry": 0.0, "Vzz_axis": "along c (towards a neighbouring Sn)", "isotope": "139La", "quadrupole_coupling_size_MHz": 12.0, "highest_NQR_line_MHz": 2.56}, "Ni": {"Vzz_1e21_V_per_m2": 0.16, "asymmetry": 0.0, "isotope": "61Ni", "quadrupole_coupling_size_MHz": 0.629, "highest_NQR_line_MHz": 0.314}, "Sn": {"Vzz_1e21_V_per_m2": 13.6, "asymmetry": 0.0}}}, "ground_state": {"method": "r²SCAN", "program": "our DFT code", "energy_above_hull_meV_per_atom": 49, "magnetic_order": "none"}, "notes_on_the_results": {"notes": ["At Ni and Sn, a coarser mesh of k-points may change the gradient by up to a quarter, or by 0.04 × 10²¹ V/m² where it is small.", "The remaining notes are on the crystal's structure and ground state.", "The crystal lies 49 meV per atom above another structure of this formula, one from OQMD in space group P2_1/m."]}, "run_times": {"this_property": ["Our DFT code, r²SCAN single point with electric field gradients, 2 runs (5 atoms): 18 s (1,728 k-points) and 29 s (3,888 k-points) on 4 vCPUs (AMD EPYC)."]}}